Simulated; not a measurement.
{"series": "Mn adatoms on faces of Pt", "what_changes": "the face", "about": "These values are gathered from the members' own records, and the series may have further members that aren't given here. A pair of members is compared in the methods that have both. The methods disagree on it if two put it in opposite orders, each by more than any stated margin, and it's otherwise too close to tell if one is within that margin. Signs are counted likewise. A percentage is null where the mean size is within the margin. Agreement between methods doesn't show that they're right.", "quantities": [{"quantity": "barrier for hopping, in the easiest direction, in eV", "methods_and_checks": ["Plane-wave PAW in the DFT code. Sites and paths were searched on a learned potential that was corrected to each member's first method, and were converged in every semilocal one, while any hybrid's values are single points. A barrier for hopping is the highest saddle on the lowest route that was found from the adatom's lowest site to a copy of it, less that site's energy. On flat faces, mostly of metals, r²SCAN+rVV10's barriers have a median error of 26% against 87 measurements, which misses our mark of 20%."], "members": [{"member": "Pt(100)", "r²SCAN+rVV10": 0.901, "PBEsol": 0.97, "RPBE": 0.827}, {"member": "Pt(111)", "note": "Its own record lists a doubt.", "r²SCAN+rVV10": 0.156, "PBEsol": 0.157, "RPBE": 0.14}], "agreement": {"margin": 0.02, "all methods": {"on_each_member's_sign": {"agree": 2, "disagree": 0}, "on_each_pair's_order": {"agree": 1, "disagree": 0}}, "PBEsol against r²SCAN+rVV10": {"on_each_member's_sign": {"agree": 2, "disagree": 0}, "on_each_pair's_order": {"agree": 1, "disagree": 0}, "mean_difference": 0.035, "mean_absolute_difference_as_percent_of_the_mean_size": 6.6, "mean_absolute_difference_in_changes_between_members_as_percent_of_their_mean_size": 9.1}, "RPBE against r²SCAN+rVV10": {"on_each_member's_sign": {"agree": 2, "disagree": 0}, "on_each_pair's_order": {"agree": 1, "disagree": 0}, "mean_difference": -0.045, "mean_absolute_difference_as_percent_of_the_mean_size": 8.5, "mean_absolute_difference_in_changes_between_members_as_percent_of_their_mean_size": 7.8}}}, {"quantity": "adsorption energy, in eV", "methods_and_checks": ["Plane-wave PAW in the DFT code. Sites and paths were searched on a learned potential that was corrected to each member's first method, and were converged in every semilocal one, while any hybrid's values are single points. An adsorption energy is from the clean slab and the free atom, and is negative where the atom binds. Against 26 measured adsorption energies of metal atoms, nearly all on metals, r²SCAN+rVV10's median error is 26% (0.53 eV; always guessing the measured median gives 15%), and it binds too strongly in 21. That misses our mark of 10%."], "members": [{"member": "Pt(100)", "r²SCAN+rVV10": -5.043, "PBEsol": -5.209, "RPBE": -4.199}, {"member": "Pt(111)", "note": "Its own record lists a doubt.", "r²SCAN+rVV10": -4.276, "PBEsol": -4.365, "RPBE": -3.53}], "agreement": {"margin": 0.02, "all methods": {"on_each_member's_sign": {"agree": 2, "disagree": 0}, "on_each_pair's_order": {"agree": 1, "disagree": 0}}, "PBEsol against r²SCAN+rVV10": {"on_each_member's_sign": {"agree": 2, "disagree": 0}, "on_each_pair's_order": {"agree": 1, "disagree": 0}, "mean_difference": -0.127, "mean_absolute_difference_as_percent_of_the_mean_size": 2.7, "mean_absolute_difference_in_changes_between_members_as_percent_of_their_mean_size": 10.0}, "RPBE against r²SCAN+rVV10": {"on_each_member's_sign": {"agree": 2, "disagree": 0}, "on_each_pair's_order": {"agree": 1, "disagree": 0}, "mean_difference": 0.795, "mean_absolute_difference_as_percent_of_the_mean_size": 17.1, "mean_absolute_difference_in_changes_between_members_as_percent_of_their_mean_size": 12.8}}}]}